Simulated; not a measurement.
{"title": "A matched pair for the selective deposition of Ru: Ru(tmm)(CO)₃, with BuSH as the inhibitor, on Ru(0001) and on H-terminated SiC", "precursor": "Ru(tmm)(CO)₃ [tricarbonyl(trimethylenemethane)ruthenium]", "inhibitor": "BuSH [butanethiol]", "co-reactant": "H₂ [hydrogen]", "series": ["Selective deposition: Ru(tmm)(CO)₃ [tricarbonyl(trimethylenemethane)ruthenium], after BuSH [butanethiol], on two surfaces. The first is bare Ru(0001), and the second is each member in turn"], "method": "Plane-wave PAW DFT, on periodic slabs. Learned potentials quenched any glass and proposed the poses and paths, and r²SCAN+rVV10 refined the lowest, so it gives the structures, bond lengths and charges. The other functionals' energies are single points on those structures, with hybrids only where the slab has a gap. A lower pose or path may exist, and only a few sorts of first reaction were searched. On a layer those were up to three sorts at what is left of the surface, and one attack on the inhibitor.", "known_errors": "Such calculations failed our test of whether they predict a measured selectivity. A kinetic rule, which we fixed beforehand, turned their energies into a call of growth on one surface, on the other, or with no selectivity. It was right for 22 of 50 published cases (44%), where always saying “no selectivity” is right for 25. Of the 25 selective cases it got 6 and had 3 backwards, and it called 9 of the other 25 selective. Where all the functionals agreed it was right for 19 of 38. On 24 further cases it got 11, as does that same guess. This tests the slabs, the energies and that rule together, and says nothing of any one energy's accuracy. The simpler comparisons of rates that are given here weren't tested themselves, and neither they nor the methods' agreement should be read as a forecast of whether or where a film grows. Each surface is one small, ideal patch, which is taken to stay as it is. A rate is that of the most reactive site that was found, however scarce, so a face with few such sites can seem as reactive as one with many. Steps, grain boundaries, dirt, later reactions, the precursor's decomposition in the gas and the growth of nuclei are left out, so a ratio of first steps' rates isn't a film's selectivity. This method's transition states missed our check against measurements: r²SCAN+rVV10 put 18 of 19, mostly of small molecules on silicon and metals, lower against the gas than experiments do, and was off by 0.38 eV on average (76% of their mean size, or 3.7 decades in a rate at 250 °C), and rev-vdW-DF2 by 0.30 eV (59%). A second check judged r²SCAN+rVV10's mean errors by pass marks that we fixed beforehand. Its measurements are mostly of small molecules, and its desorptions mostly of weakly bound ones, near 200 K. The 55 free-energy barriers to desorption from metals were 22% off, mostly too high, which passes, but is no better than guessing one value for all (rev-vdW-DF2 was 30% off, mostly too low, and misses). Without Au and Ag r²SCAN+rVV10's error is 32%, which would miss. The 31 on bare oxides and graphite were 18% off, which passes (rev-vdW-DF2 was 29% off, and misses). The 20 prefactors of desorption were 1.5 decades off, mostly too high, which only just passes, but is no better than guessing one value for all. The 16 free-energy barriers to a first reaction on metals were 26% off, mostly too low, which misses (rev-vdW-DF2 was 26% off, mostly too low, and misses). The 14 free-energy barriers to a layer's decomposition on metals were 51% off, mostly too high, which misses, and is no better than guessing one value for all (rev-vdW-DF2 was 50% off, and misses). The worst was four times too high, in a perfect layer that left its fragments no free site, and 3 more layers gave no value. The 10 chances that a precursor reacts at a collision were 4.2 decades off, too high in 8, which misses, and is no better than guessing one value for all (rev-vdW-DF2 was 4.0 decades off, too high in 8, and misses). About half of those references are our estimates from the dose that saturates a face, whereas the calculation is for its best site. The 12 chances that H₂ or CH₄ reacts at a collision with a metal were 1.6 decades off, too high in 12, which passes (rev-vdW-DF2 was 1.0 decades off, too high in 10, and passes). The 43 full layers' densities were 27% off, which misses. On metals the outcome was right for 42 of 43 molecules that react on heating, and 18 of 27 that leave whole, which misses. Another 5 of its slowest cases hadn't ended. No rate was checked for a precursor of Mo, Ru or Hf, on a native oxide, or for any precursor on a layer.", "definitions": "Energies are electronic ones, in eV, with no zero-point term. A binding energy, a top and a reaction energy count from the surface and the molecule apart, and are negative where they lie lower. A reaction's top is its highest saddle, or what stands in for one, and its products may lie higher still. Its barrier is that top above the whole molecule's bound state, as it's given. No barrier was searched between that state and the gas or a path's start, so the desorption barrier is taken as the binding's size. A reaction's values are those of the site where its path was followed, and its product may lie lower at another. A table of the fastest reaction's rates takes each method's own fastest at each temperature. But on a layer each reaction's way in from the gas was followed too, and gives the top where it's the harder step. A layer's loss counts from the intact layer, with any co-reactant apart. It's that of one of the better-held molecules, so a weaker one may go sooner, and the last ones later. A method that has no value for it is given r²SCAN+rVV10's in the fates. Those and the uptakes are a freshly dosed layer's, before any co-reactant. A star marks what is bound to the surface, and ·H a molecule or ligand that has taken up a hydrogen.", "rates": {"about": "Rates are by transition-state theory, from each named method's energies on r²SCAN+rVV10's structures, with a value for each temperature. The spread is the range of the methods' logarithms. rev-vdW-DF2 and optB88-vdW are close kin, so their agreement shows little. Gases are ideal, with their translation, rigid rotation, symmetry number and spin. Calculated vibrations are r²SCAN+rVV10's harmonic ones, of the whole molecule and of the surface's light atoms that it engages. A small imaginary one counts as real, and any under 50 cm⁻¹ is raised to that. Estimated vibrations come from a rule of ours, which turns a gas's rigid motions into soft vibrations and is fitted to calculated ones, so their prefactors are only typical ones. On 919 calculated states, most of them outside that fit, it misses the free energy's thermal part by 12% on average (about 13-fold in a rate at 280 °C), and by far more with bulky ligands, so it's shifted to match a like calculated state where there is one. For a bulky precursor that is bonded or reacting on an insulator's layer, that shift instead comes from fits of ours to how tightly its structure is held, made on about 4,000 calculated states. With each face left out in turn, they miss those states' thermal part by 5% on average (about threefold in a rate at 250 °C). They're less sure in the most crowded states, and at a top that is no saddle. On a conductor's layer the same fits are used, and are less sure, since they were made on insulators. They're corrected there by half of their mean miss on the clean face, for that precursor or else for others. Every site is taken to cover 0.2 nm², to match the calculated one, to ignore its neighbours and to trap each molecule that strikes it while it's empty. Desorption follows from that by detailed balance. “At once” marks a constant over kT/h, about 10¹³ s⁻¹, where this theory fails and no spread is given. A reaction's rate is how fast an unreacted site is converted for good, if that were its only reaction. A product can fall back until its by-product leaves, or until a further step uses it up, which is assumed to take a second. Only the time that a site spends unreacted is counted, so a rate can exceed that step's. A layer's group that leaves as a molecule counts as lost only once it's in the gas. An H atom that splits off an arriving molecule on a metal is assumed not to return. The rate includes the wait for a molecule, so it can't exceed the collisions, and methods that all reach that limit may still differ on the barrier. Tunnelling, other conformers and a weakly bound molecule's free gliding are left out, so the spread isn't the whole error. These are single steps on an ideal face, and not rates of growth.", "celsius": [150, 250, 350], "pressures_Pa": {"precursor": 10, "inhibitor": 100, "co-reactant": 100}}, "surfaces": {"Ru(0001)": {"is": "bare Ru(0001)", "work_function_eV": {"r²SCAN+rVV10": 5.15}}, "H-terminated SiC": {"is": "4H-SiC(0001), with one H on each top Si atom", "note": "It ends on a hexagonally stacked bilayer, which is one of this polytype's two sorts of terrace.", "slab's_band_edges_from_the_vacuum_eV": {"r²SCAN+rVV10": {"highest_filled": -6.14, "lowest_empty": -3.3}, "HSE06-D3(BJ)": {"highest_filled": -6.51, "lowest_empty": -3.08}}}}, "precursor_on_the_clean_surfaces": {"Ru(0001)": {"cell": "1.01 nm², 64 atoms before the gas, 3×3 k-points and 540 eV", "doubts": ["Some of these results are doubtful; see the notes after them."], "whole_molecule": {"held_by": "10 bonds between its C and the face's Ru, 3 bonds between its Ru and the face's Ru and 1 bond between its O and the face's Ru", "shortest_distances_Å": {"its C to the face's Ru": 2.0, "its Ru to the face's Ru": 2.66, "its O to the face's Ru": 2.19}, "its_most_stretched_bond": "Ru–C, by 61%", "bader_charge_of_the_bound_molecule_e": -1.39, "binding_energy_eV": {"r²SCAN+rVV10": -4.17, "rev-vdW-DF2": -3.54, "optB88-vdW": -3.2, "spread": "0.97 eV (23%)"}, "vibrations": "calculated", "desorption": {"log10_prefactor_per_second_at_250_C": 18.9, "log10_rate_constant_per_second": {"r²SCAN+rVV10": [-32.3, -22.5, -15.8], "rev-vdW-DF2": [-24.7, -16.3, -10.7], "optB88-vdW": [-20.7, -13.1, -8.0], "spread": [11.6, 9.4, 7.8]}}}, "fastest_reaction_by_r²SCAN+rVV10_at_250_C": {"equation": "Ru(tmm)(CO)₃ → C₇H₅O₃Ru* + H*, by C–H scission", "doubts": ["Its top is the highest structure on the lowest way through all that DFT's search calculated, and may be no true saddle.", "Some of these results are doubtful; see the notes after them."], "sort": "scission of one of its C–H bonds", "lengths_at_its_top_Å": {"C–H, parting": 1.57}, "bader_charge_of_the_gas's_atoms_at_its_end_e": -1.74, "reaction_energy_eV": {"r²SCAN+rVV10": -4.55, "rev-vdW-DF2": -3.88, "optB88-vdW": -3.49, "spread": "1.06 eV (23%)"}, "vibrations": "calculated", "log10_prefactor_per_second_at_250_C": 13.1, "notes_on_the_results": {"doubts": ["An approximate top stands in for its transition state, so its rate is rough."]}}, "other_reactions": [{"equation": "Ru(tmm)(CO)₃ → Ru(tmm)(CO)₂* + CO*", "doubts": ["Some of these results are doubtful; see the notes after them."], "r²SCAN+rVV10": {"reaction_energy_eV": -4.26}, "notes_on_the_results": {"doubts": ["At 250 °C its product mostly falls back.", "Its top has no imaginary vibration among the atoms that were moved, so it's very flat, or needs more of the face to move.", "Its reaction energy is that of a lower form of the product, to which no way was calculated."]}}], "notes_on_the_results": {"doubts": ["The bound molecule has a bond far longer than in the gas (Ru–C, by 61%), so it's only loosely called whole. Its binding, and the barriers that count from it, are those of a molecule that has already opened or partly come apart."]}}, "H-terminated SiC": {"cell": "0.98 nm², 120 atoms before the gas, 1×1 k-points and 540 eV", "whole_molecule": {"held_by": "no bond or hydrogen bond, going by distances", "shortest_distances_Å": {"its O to the face's H": 2.75}, "bader_charge_of_the_bound_molecule_e": -0.02, "binding_energy_eV": {"r²SCAN+rVV10": -0.34, "rev-vdW-DF2": -0.31, "optB88-vdW": -0.46, "HSE06-D3(BJ)": -0.45, "ωB97M-V": -0.42, "spread": "0.15 eV (44%)"}, "vibrations": "calculated", "desorption": {"log10_rate_constant_per_second": {"r²SCAN+rVV10": ["at once", "at once", "at once"], "rev-vdW-DF2": ["at once", "at once", "at once"], "optB88-vdW": [12.6, "at once", "at once"], "HSE06-D3(BJ)": [12.6, "at once", "at once"], "ωB97M-V": ["at once", "at once", "at once"]}}}, "fastest_reaction_by_r²SCAN+rVV10_at_250_C": {"equation": "Ru(tmm)(CO)₃ → Ru(tmm)(CO)₂* + CO", "sort": "loss of its CO to the gas", "lengths_at_its_top_Å": {"Ru–C, parting": 3.22}, "reaction_energy_with_the_by_product_in_the_gas_eV": {"r²SCAN+rVV10": 1.19, "rev-vdW-DF2": 1.18, "optB88-vdW": 0.98, "HSE06-D3(BJ)": 0.92, "ωB97M-V": 0.81, "spread": "0.38 eV (32%)"}, "desorption_barrier_of_the_by_product_eV": {"r²SCAN+rVV10": 0.13, "rev-vdW-DF2": 0.14, "optB88-vdW": 0.2, "HSE06-D3(BJ)": 0.17, "ωB97M-V": 0.15, "spread": "0.07 eV (54%)"}, "vibrations": "calculated", "log10_prefactor_per_second_at_250_C": 14.1}, "other_reactions": [{"equation": "Si–H* + Ru(tmm)(CO)₃ → Si–Ru(CO)₃(tmm·H)*", "r²SCAN+rVV10": {"reaction_energy_eV": -0.01}}]}}, "inhibitor_on_the_clean_surfaces": {"Ru(0001)": {"cell": "1.01 nm², 64 atoms before the gas, 3×3 k-points and 510 eV", "whole_molecule": {"held_by": "2 bonds between its S and the face's Ru", "shortest_distances_Å": {"its S to the face's Ru": 2.3}, "bader_charge_of_the_bound_molecule_e": -0.01, "binding_energy_eV": {"r²SCAN+rVV10": -2.08, "rev-vdW-DF2": -1.77, "optB88-vdW": -1.71, "spread": "0.37 eV (18%)"}, "vibrations": "calculated", "desorption": {"log10_prefactor_per_second_at_250_C": 18.3, "log10_rate_constant_per_second": {"r²SCAN+rVV10": [-5.8, -1.2, 1.9], "rev-vdW-DF2": [-2.1, 1.8, 4.5], "optB88-vdW": [-1.4, 2.4, 4.9], "spread": [4.4, 3.6, 3.0]}}}, "fastest_reaction_by_r²SCAN+rVV10_at_250_C": {"equation": "BuSH → SBu* + H*, by S–H scission", "sort": "scission of its S–H bond", "lengths_at_its_top_Å": {"S–H, parting": 1.4}, "bader_charge_of_the_gas's_atoms_at_its_end_e": -0.54, "reaction_energy_eV": {"r²SCAN+rVV10": -3.55, "rev-vdW-DF2": -3.14, "optB88-vdW": -3.02, "spread": "0.53 eV (15%)"}, "vibrations": "calculated", "log10_prefactor_per_second_at_250_C": 12.3}, "other_reactions": [{"equation": "BuSH → C₄H₉S* + H*, by C–H scission", "doubts": ["Some of these results are doubtful; see the notes after them."], "r²SCAN+rVV10": {"reaction_energy_eV": -2.51}, "notes_on_the_results": {"doubts": ["Its reaction energy is that of a lower form of the product, to which no way was calculated."]}}]}, "H-terminated SiC": {"cell": "0.98 nm², 120 atoms before the gas, 1×1 k-points and 510 eV", "whole_molecule": {"held_by": "no bond or hydrogen bond, going by distances", "shortest_distances_Å": {"its H to the face's H": 2.28}, "bader_charge_of_the_bound_molecule_e": -0.01, "binding_energy_eV": {"r²SCAN+rVV10": -0.37, "rev-vdW-DF2": -0.37, "optB88-vdW": -0.51, "HSE06-D3(BJ)": -0.5, "ωB97M-V": -0.46, "spread": "0.14 eV (38%)"}, "vibrations": "calculated", "desorption": {"log10_rate_constant_per_second": {"r²SCAN+rVV10": ["at once", "at once", "at once"], "rev-vdW-DF2": ["at once", "at once", "at once"], "optB88-vdW": [11.6, 12.6, "at once"], "HSE06-D3(BJ)": [11.8, 12.7, "at once"], "ωB97M-V": [12.2, 13.0, "at once"]}}}, "fastest_reaction_by_r²SCAN+rVV10_at_250_C": {"equation": "Si–H* + BuSH → Si–SBu* + H₂", "sort": "coupling of its S–H with the face's Si–H, which frees H₂", "lengths_at_its_top_Å": {"Si–H, parting": 1.77, "S–H, parting": 1.51, "H–H, forming": 1.11, "S–Si, forming": 2.54}, "reaction_energy_with_the_by_product_in_the_gas_eV": {"r²SCAN+rVV10": -0.49, "rev-vdW-DF2": -0.49, "optB88-vdW": -0.58, "HSE06-D3(BJ)": -0.61, "ωB97M-V": -0.53, "spread": "0.12 eV (24%)"}, "desorption_barrier_of_the_by_product_eV": {"r²SCAN+rVV10": 0.04, "rev-vdW-DF2": 0.05, "optB88-vdW": 0.07, "HSE06-D3(BJ)": 0.06, "ωB97M-V": 0.06, "spread": "0.03 eV"}, "vibrations": "calculated", "log10_prefactor_per_second_at_250_C": 11.8}}}, "inhibitor_layers": {"Ru(0001)": {"form": "a layer of C₄H₉S from BuSH, held by S–Ru bonds (BuSH → C₄H₉S* + ½ H₂)", "molecules_in_the_cell": 9, "molecules_per_nm2": 5.7, "height_Å": 7.7, "bonds_to_the_face": {"S–Ru": {"for_each_molecule": 2.8, "mean_Å": 2.37}}, "share_of_the_face_hidden_from_above": 0.99, "widest_opening_from_above_Å": 0.2, "widest_opening_with_one_missing_Å": 2.3, "energy_of_adding_the_first_eV": {"r²SCAN+rVV10": -2.93, "rev-vdW-DF2": -2.64, "optB88-vdW": -2.6, "spread": "0.33 eV (11%)"}, "loss_by_heat": {"equation": "C₄H₉S* → C₄H₉* + S*", "doubts": ["Some of these results are doubtful; see the notes after them."], "reaction_energy_eV": {"r²SCAN+rVV10": 0.16, "rev-vdW-DF2": 0.11, "optB88-vdW": 0.09, "spread": "0.07 eV (44%)"}, "vibrations": "calculated and estimated", "log10_rate_of_crossing_its_top_per_molecule_per_second": {"r²SCAN+rVV10": [4.7, 6.3, 7.4], "rev-vdW-DF2": [5.4, 6.8, 7.8], "optB88-vdW": [5.0, 6.5, 7.6], "spread": [0.7, 0.5, 0.4]}, "notes_on_the_results": {"doubts": ["By r²SCAN+rVV10 at 250 °C its product mostly falls back, so its rate of crossing is an upper limit on its decomposing by this path.", "In C₄H₉S* → C₄H₉* + S* nothing was followed to the gas. Its products were reached by no joined path, and may still lie far above their lowest places. So the molecule may decompose nearly as fast as it crosses that top.", "Its reaction energy is that of a lower form of the product, to which no way was calculated.", "The layer is crowded, in that its weakest molecule gains 1.0 eV less than a lone one in r²SCAN+rVV10. Any one molecule's loss can relieve that, so a fast loss may only thin the layer.", "Some states of C₄H₉S* → C₄H₈ + SH* were found at another of the layer's molecules than its first path, so the atoms that are listed for those may be a bystander's."]}}, "loss_by_H₂": {"equation": "C₄H₉S* + H₂ → BuSH + H*", "doubts": ["Some of these results are doubtful; see the notes after them."], "note": "In r²SCAN+rVV10 its top is crossed far faster than this, and the rate is set by the escape of what leaves.", "reaction_energy_with_the_by_product_adsorbed_eV": {"r²SCAN+rVV10": 0.46, "rev-vdW-DF2": 0.58, "optB88-vdW": 0.65, "spread": "0.19 eV (41%)"}, "reaction_energy_with_the_by_product_in_the_gas_eV": {"r²SCAN+rVV10": 1.57, "rev-vdW-DF2": 1.49, "optB88-vdW": 1.74, "spread": "0.25 eV (16%)"}, "vibrations": "calculated", "log10_rate_per_molecule_per_second": {"r²SCAN+rVV10": [-9.5, -5.2, -2.9], "rev-vdW-DF2": [-7.8, -4.5, -2.4], "optB88-vdW": [-10.8, -6.9, -4.3], "spread": [3.0, 2.4, 1.9]}, "notes_on_the_results": {"doubts": ["Another proposed path, which might be lower, came to nothing in DFT.", "A stretch of its way has no located saddle, and a higher one may lie there.", "Its saddle is very loose, or another motion's.", "This is of H₂'s binding. No bound state of the whole molecule was found.", "The layer is crowded, in that its weakest molecule gains 1.0 eV less than a lone one in r²SCAN+rVV10. Any one molecule's loss can relieve that, so a fast loss may only thin the layer."]}}}, "H-terminated SiC": {"no_layer": "No layer was built, since by r²SCAN+rVV10 the whole molecule leaves within a second even at 100 °C, and no reaction that was found would leave a lasting product within an hour at 1 kPa and up to 400 °C."}}, "precursor_on_a_full_layer": {"Ru(0001)": {"note": "These take the layer as given, though r²SCAN+rVV10 doesn't show it to stay at 150 or 250 or 350 °C.", "whole_molecule": {"held_by": "no bond or hydrogen bond, going by distances", "shortest_distances_Å": {"its C to an inhibitor's H": 2.79}, "height_of_its_Ru_above_the_undisturbed_layer's_highest_heavy_atom_Å": 3.1, "bader_charge_of_the_bound_molecule_e": -0.01, "binding_energy_eV": {"r²SCAN+rVV10": -0.4, "rev-vdW-DF2": -0.31, "optB88-vdW": -0.5, "spread": "0.19 eV (48%)"}, "vibrations": "estimated", "desorption": {"log10_rate_constant_per_second": {"r²SCAN+rVV10": ["at once", "at once", "at once"], "rev-vdW-DF2": ["at once", "at once", "at once"], "optB88-vdW": [12.9, "at once", "at once"]}}}}}, "precursor_on_a_layer_with_one_molecule_missing": {"Ru(0001)": {"note": "These take the layer as given, though r²SCAN+rVV10 doesn't show it to stay at 150 or 250 or 350 °C.", "not_searched": ["The products of scission of its Ru–CO bond didn't keep their bonds as DFT relaxed them."], "whole_molecule": {"held_by": "no bond or hydrogen bond, going by distances", "shortest_distances_Å": {"its H to an inhibitor's H": 2.17}, "height_of_its_Ru_above_the_undisturbed_layer's_highest_heavy_atom_Å": 2.1, "bader_charge_of_the_bound_molecule_e": -0.01, "binding_energy_eV": {"r²SCAN+rVV10": -0.52, "rev-vdW-DF2": -0.46, "optB88-vdW": -0.69, "spread": "0.23 eV (44%)"}, "vibrations": "estimated", "desorption": {"log10_rate_constant_per_second": {"r²SCAN+rVV10": [12.7, "at once", "at once"], "rev-vdW-DF2": ["at once", "at once", "at once"], "optB88-vdW": [10.6, 12.0, 12.8]}}}, "fastest_reaction_by_r²SCAN+rVV10_at_250_C": {"equation": "Ru(tmm)(CO)₃ → C₇H₅O₃Ru* + H*, by C–H scission", "doubts": ["Some of these results are doubtful; see the notes after them."], "sort": "scission of one of its C–H bonds", "lengths_at_its_top_Å": {"C–H, parting": 1.51}, "reaction_energy_eV": {"r²SCAN+rVV10": -0.26, "rev-vdW-DF2": 0.15, "optB88-vdW": -0.02, "spread": "0.41 eV (158%)"}, "vibrations": "estimated", "log10_prefactor_per_second_at_250_C": 11.2, "notes_on_the_results": {"doubts": ["By r²SCAN+rVV10 at 250 °C its H could return within a second, so its rate holds only if that H is carried off.", "Its saddle wasn't followed down to the reactants and the products."]}}, "other_reactions": [{"doubts": ["Some of these results are doubtful; see the notes after them."], "r²SCAN+rVV10": {"reaction_energy_with_the_by_product_in_the_gas_eV": 0.19}, "notes_on_the_results": {"doubts": ["Its top is a constrained structure, and no saddle.", "Its top is a structure with its bonds held at the far end of the learned potential's path, which was still rising there.", "The path was still rising at its top, so the true one may be higher, unless that rise was only the springs' strain.", "In the learned potential its products didn't keep the equation's bonds while they lay together on the surface, so only their energy apart is given.", "Other bonds changed too, or an inhibitor was pushed up, and the energies include that."]}}]}}, "comparison": {"about": "These are calculated steps on ideal slabs, and no forecast of whether or where a film grows, even where the methods agree. A rule that we built on such steps called 22 of 50 published cases of selective deposition rightly (44%), where always saying “no selectivity” gets 25. What follows comes from the same states as the rates above. The precursor's uptake is how often an empty site gains it for at least a second. Where the bound molecule stays that long, every collision is assumed to count, less any that a calculated saddle before that state turns back. Otherwise it's the collisions times the chance of its likeliest reaction that leaves its central atom there. It has a range where a product can fall back or carry that atom off, or where the whole molecule, if it ignored its neighbours, would fill most sites but leaves within a second, as the further step that uses that state up takes a second or no time. Where r²SCAN+rVV10 has a by-product leave within that second, its calculated exit is the further step, and gives no range. By our own criterion the inhibitor stays where a lone molecule takes the layer's form within 100 s at 100 Pa, and then can't return to the gas within a second. A form that loses an H to a metal, or an acidic one to a bare metallic nitride's N or a metal's adsorbed O (whose hop to the metal is assumed), stays instead unless it's over 0.2 eV uphill in free energy, with that H adsorbed or gone as H₂ at 0.1 Pa, and always where we lack the H's energy. The layer is then taken to be complete, unless heat removes one of its molecules, or takes one over the top of a scission on a metal (other than a β hydrogen's), within a second, which may only thin it, and the precursor then has no rate. Nor has it where a form that wouldn't last crosses such a top, or loses one of two fragments other than H, sooner than it returns to the gas. Otherwise, where no form stays the surface is taken to be clean, though a few molecules may still break there, and where only another form does, whose layer wasn't calculated, the precursor has no rate. A layer is full by our own cut-off on what a further molecule gains, and a missing molecule's site is as it was before the inhibitor came. Further bonds, cross-links and reactions of a molecule's leftover ligands are left out, and only a few sorts of loss were searched. A form that has given off a by-product is assumed not to return, though on a hydroxylated oxide it might, by taking a neighbouring OH's proton.", "the_inhibitor's_fate": {"Ru(0001)": {"r²SCAN+rVV10": ["thins or decomposes", "thins or decomposes", "thins or decomposes"], "rev-vdW-DF2": ["thins or decomposes", "thins or decomposes", "thins or decomposes"], "optB88-vdW": ["thins or decomposes", "thins or decomposes", "thins or decomposes"]}, "H-terminated SiC": {"r²SCAN+rVV10": ["reacts too slowly to stay", "reacts too slowly to stay", "reacts too slowly to stay"], "rev-vdW-DF2": ["reacts too slowly to stay", "reacts too slowly to stay", "reacts too slowly to stay"], "optB88-vdW": ["reacts too slowly to stay", "reacts too slowly to stay", "reacts too slowly to stay"], "HSE06-D3(BJ)": ["reacts too slowly to stay", "reacts too slowly to stay", "reacts too slowly to stay"], "ωB97M-V": ["reacts too slowly to stay", "reacts too slowly to stay", "reacts too slowly to stay"]}}, "log10_of_the_precursor's_uptake_on_Ru(0001)_over_that_on_H-terminated SiC": {"without the inhibitor": {"r²SCAN+rVV10": [22.9, 19.1, 16.4], "rev-vdW-DF2": [22.7, 18.9, 16.2], "optB88-vdW": [19.6, 16.4, 14.2], "spread": [3.3, 2.7, 2.2]}}, "at_250_C": {"the inhibitor": "By r²SCAN+rVV10, on Ru(0001) the inhibitor thins or decomposes, and on H-terminated SiC it reacts too slowly to stay. On Ru(0001) heat breaks up a better-held molecule of the layer in very roughly 10^-6 s (C₄H₉S* → C₄H₉* + S*, +0.2 eV), though its fragments may rejoin. What that leaves can differ from the calculated gap.", "without the inhibitor": "By r²SCAN+rVV10, on Ru(0001) the precursor binds by 4.2 eV and stays, and is assumed to be taken up at every collision, which is an upper limit, as any barrier on its way in is left out. On Ru(0001) its bound state already has a bond far longer than in the gas, and so is partly reacted. On H-terminated SiC the precursor is taken up by reacting (Ru(tmm)(CO)₃ → Ru(tmm)(CO)₂* + CO), at under 10^-10 s⁻¹. Its calculated uptake is at least tenfold faster on Ru(0001) by all 3 methods."}}}